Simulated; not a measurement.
{"formula": "La2Au7Zn12", "space_group": "P-3", "property": "electric field gradients and quadrupole couplings", "method": {"name": "r²SCAN", "program": "dft", "known_error": "These runs use's own PAW data, which differ from the ground state's."}, "notes": ["The gradients are for atoms at rest. Vzz is the tensor's principal value of largest size. A coupling is the size of eQVzz/h, for the isotope's tabulated quadrupole moment Q (Stone, IAEA, INDC(NDS)-0833, 2021). A site's number counts its element's sites in the structure's order.", "Spin–orbit coupling is left out, which can move the gradients at and beside Au. In our tests it moved some heavy elements' by next to nothing, and Bi's in Bi₂Se₃ by over half."], "caution": "Some of these results are doubtful; see the notes after them.", "values": {"sites": {"La": {"Vzz_1e21_V_per_m2": -9.25, "asymmetry": 0.0, "isotope": "139La", "quadrupole_coupling_size_MHz": 46.1, "highest_NQR_line_MHz": 9.88}, "Au1": {"Vzz_1e21_V_per_m2": 12.6, "asymmetry": 0.0, "Vzz_axis": "along c", "isotope": "197Au", "quadrupole_coupling_size_MHz": 166, "highest_NQR_line_MHz": 83.2}, "Au2": {"Vzz_1e21_V_per_m2": 9.79, "asymmetry": 0.49, "Vzz_axis": "at 30° to its shortest bond (to Zn)", "isotope": "197Au", "quadrupole_coupling_size_MHz": 129, "highest_NQR_line_MHz": 67.3}, "Zn1": {"Vzz_1e21_V_per_m2": -2.01, "asymmetry": 0.41, "isotope": "67Zn", "quadrupole_coupling_size_MHz": 5.92, "highest_NQR_line_MHz": 1.72}, "Zn2": {"Vzz_1e21_V_per_m2": 3.67, "asymmetry": 0.99, "isotope": "67Zn", "quadrupole_coupling_size_MHz": 10.8, "highest_NQR_line_MHz": 2.87}}}, "structure": {"cell": {"a": 10.231, "c": 4.296}, "sites": [["La", "2d", "1/3", "2/3", 0.2521], ["Au", "1a", 0, 0, 0], ["Au", "6g", 0.1137, 0.4063, 0.7484], ["Zn", "6g", 0.0501, 0.6216, 0.752], ["Zn", "6g", 0.1278, 0.8615, 0.2556]], "relaxed_in": "r²SCAN", "starting_structure": "a calculated one from the Alexandria database"}, "ground_state": {"method": "r²SCAN", "program": "dft", "energy_above_hull_meV_per_atom": 48, "magnetic_order": "none"}, "notes_on_the_results": {"notes": ["By Löwdin's projections in the DFT code, Au1's d orbitals hold 9.81 electrons, and dxy + dx²−y² − (dxz + dyz)/2 − dz² is −0.04, with z along the axis of Vzz; Au2's d orbitals hold 9.73 electrons, and dxy + dx²−y² − (dxz + dyz)/2 − dz² is −0.01, with z along the axis of Vzz. These counts move charge from anions to cations, so they compare only between sites with like neighbours, and to about 0.03 electron. A positive imbalance makes Vzz more positive, but uneven p orbitals, which aren't counted, often outweigh it.", "The gradient at Au1 and Au2 is less sure than the known error says. Those of linear gold(I) were 11 to 38% too small, and those of square-planar gold(III) up to 1.9 mm/s off, most of all where the measured one is near zero.", "At La, Zn1 and Zn2, a coarser mesh of k-points may change the gradient by up to a quarter, or by 0.04 × 10²¹ V/m² where it is small.", "Where the asymmetry is near 1, Vzz's sign and axis say little."]}, "run_times": {"this_property": ["r²SCAN single point with electric field gradients (21 atoms, 648 k-points): 52 s on 16 vCPUs (Intel Xeon).", "r²SCAN single point with electric field gradients on a coarser k-mesh as a check (21 atoms, 300 k-points): 2.8 min on 4 vCPUs (Intel Xeon).", "r²SCAN single point (21 atoms, 300 k-points): 18 s on 16 vCPUs (AMD EPYC).", "Together these used 30 vCPU-minutes."]}}